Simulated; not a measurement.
{"title": "Selective deposition: a molecule's loss from a full layer of SiMe₂(NMe₂)₂ [bis(dimethylamino)dimethylsilane] on bare C54-TiSi₂(001), by H₂O [water]", "notation": "A star marks what is bound to the surface. Where an atom or a bond is called the face's, it may be the layer's.", "scope": "Only a few sorts of loss were searched, and “the by-product” is whatever leaves the layer. The co-reactant has to react within the layer. Any that splits elsewhere on the metal and diffuses in is left out. No other isomer of what leaves was searched.", "series": [{"series": "Selective deposition: a molecule's loss from a layer of SiMe₂(NMe₂)₂ [bis(dimethylamino)dimethylsilane] on each surface, by H₂O [water]", "what_changes": "the surface"}, {"series": "Selective deposition: a molecule's loss from a layer of each inhibitor on bare C54-TiSi₂(001), by H₂O [water]", "what_changes": "the inhibitor"}, {"series": "Selective deposition: a molecule's loss from a layer of SiMe₂(NMe₂)₂ [bis(dimethylamino)dimethylsilane] on bare C54-TiSi₂(001), by each co-reactant", "what_changes": "the co-reactant"}], "method": {"slab": "The slab was cut from the bulk crystal, with 4 atomic layers. The lowest 2 are held at the bulk's places. It carries a layer of SiC₄H₁₂N and C₂H₆N from SiMe₂(NMe₂)₂, held by Si–Si and N–Ti bonds (SiMe₂(NMe₂)₂ → SiC₄H₁₂N* + C₂H₆N*), with 2 in the cell, or 1.3 per nm². Learned potentials proposed that packing, and it's full by our own criterion. For each sort of loss up to three molecules were tried, from the half that the potential finds better held (or the nearest pairs, for a disulfide), and the easiest is given. A weaker one may go sooner, and the last ones later. For this record DFT relaxed all but the 48 held atoms of the slab's 150 (Ti₃₂Si₆₆C₁₂H₃₆N₄), in a periodic cell of 12.55 by 12.62 Å at 98° (1.57 nm²) that is 27.5 Å high.", "dft": "Plane-wave PAW DFT, with a cutoff of 540 eV (around which the plane waves fade out), a 2×2 mesh of k-points shifted from Γ by 0.5 and 0.5 of a step, Gaussian smearing of 0.2 eV and a dipole correction. Each gas is one molecule in a box, at the same cutoff. Structures were converged on r²SCAN+rVV10's own forces, to 0.03 eV/Å unless a doubt says otherwise, by our optimiser, in which a learned potential only chooses the next point. Each energy is then a single point with a search for lower electronic states, magnetic ones included. The values in optB88-vdW, rev-vdW-DF2 and RPBE are such single points on r²SCAN+rVV10's structures, and not those methods' own minima or saddles. RPBE has no dispersion term, so can put a state that dispersion binds, as it does a large adsorbed molecule, far too high.", "search_for_poses": "The bound state is the lowest unreacted one that the searches for reactions met, so only places near the reacting sites were tried.", "search_for_reactions": "The sorts of reaction were chosen by rule, from the molecule's groups and the face's sites. Each was searched with the potential PET-MAD (PET-MAD-S 1.6, learned from r²SCAN without spin), with D3(BJ) added, from many docked starts at a few sites of each kind, by climbing from half-made bonds and by driving them. DFT followed the likeliest paths of the likeliest sorts, going by their tops and by how firmly their products are held. A product is its own path's, and a lower one may lie at another site. A saddle has a negative curvature in DFT, and was followed down on both sides. No barrier was searched for between the gas, the bound state and a path's own start. A lower path, or another reaction altogether, may exist.", "warnings": "The optimiser's points go through the program's interface for dynamics, which can warn of a trajectory's energy whenever the search jumps to an unrelated structure. A real change of electronic state at a given structure shows against its single point, and is then listed as a doubt.", "states": "All of these are r²SCAN+rVV10's, unless a key names another method. An atom's number is its place in the cell, and a bonded neighbour is any atom within about 1.3 times the sum of the covalent radii, which at a saddle can be a mere contact. Energies count from the surface before the step, with any arriving gas far away. An imaginary wavenumber is from DFT's curvature along a direction that the optimiser's model gave, so its size is a lower limit. Bader's charges are left out where their basins were doubtful, and on a slab with covalent bonds between like atoms, where their signs can mislead. Löwdin's are on another scale, and are too positive by the electrons that their orbitals miss, as their mean shows. Where a molecule has no bound empty level, its LUMO is a state of its box. A d band's centre is taken from 10 eV below the Fermi level to 5 eV above. The dipole is the whole cell's, and is positive where its positive end is on top. Lists of vibrations hold the other atoms still, and so can give a smaller imaginary one. Positions are those of the molecule and the atoms that hold it, with the vacuum along +z."}, "known_errors": ["This method's transition states missed our check against measurements: r²SCAN+rVV10 put 18 of 19, mostly of small molecules on silicon and metals, lower against the gas than experiments do, and was off by 0.38 eV on average (76% of their mean size, or 3.7 decades in a rate at 250 °C), and rev-vdW-DF2 by 0.30 eV (59%). A second check judged r²SCAN+rVV10's mean errors by pass marks that we fixed beforehand. Its measurements are mostly of small molecules, and its desorptions mostly of weakly bound ones, near 200 K. The 55 free-energy barriers to desorption from metals were 22% off, mostly too high, which passes, but is no better than guessing one value for all (rev-vdW-DF2 was 30% off, mostly too low, and misses). Without Au and Ag r²SCAN+rVV10's error is 32%, which would miss. The 31 on bare oxides and graphite were 18% off, which passes (rev-vdW-DF2 was 29% off, and misses). The 20 prefactors of desorption were 1.5 decades off, mostly too high, which only just passes, but is no better than guessing one value for all. The 16 free-energy barriers to a first reaction on metals were 26% off, mostly too low, which misses (rev-vdW-DF2 was 26% off, mostly too low, and misses). The 14 free-energy barriers to a layer's decomposition on metals were 51% off, mostly too high, which misses, and is no better than guessing one value for all (rev-vdW-DF2 was 50% off, and misses). The worst was four times too high, in a perfect layer that left its fragments no free site, and 3 more layers gave no value. The 10 chances that a precursor reacts at a collision were 4.2 decades off, too high in 8, which misses, and is no better than guessing one value for all (rev-vdW-DF2 was 4.0 decades off, too high in 8, and misses). About half of those references are our estimates from the dose that saturates a face, whereas the calculation is for its best site. The 12 chances that H₂ or CH₄ reacts at a collision with a metal were 1.6 decades off, too high in 12, which passes (rev-vdW-DF2 was 1.0 decades off, too high in 10, and passes). The 43 full layers' densities were 27% off, which misses. On metals the outcome was right for 42 of 43 molecules that react on heating, and 18 of 27 that leave whole, which misses. Another 5 of its slowest cases hadn't ended. No rate was checked for a precursor of Mo, Ru or Hf, on a native oxide, or for any precursor on a layer.", "Outside the rates, energies are electronic ones, extrapolated to no smearing, with no zero-point, thermal or entropy terms and no spin–orbit coupling. They hold for this slab and coverage, and the slab's size wasn't varied for this case.", "The layer is one small, perfect patch, and its neighbours' rearranging adds noise to every energy. A molecule beside a gap, a step or an earlier loss may go much sooner. One that has made further bonds to the face or to its neighbours, which this layer leaves out, may go much later.", "These are calculated steps on ideal slabs, and no forecast of whether or where a film grows, even where the methods agree. A rule that we built on such steps called 22 of 50 published cases of selective deposition rightly (44%), where always saying “no selectivity” gets 25.", "The TiSi₂(001) slab isn't in its lowest form. The values here count from the slab as it was prepared, unless they say otherwise. We didn't test whether a state has taken a lower form."], "binding": {"value": {"quantity": "adsorption energy, which is negative where it binds. With its sign turned it's the barrier to desorption, if none lies in the way of adsorption", "eV": {"r²SCAN+rVV10": -0.79, "optB88-vdW": -0.71, "rev-vdW-DF2": -0.67, "RPBE": -0.09}, "agreement": "The slab's 3 methods with dispersion agree on the sign, and span 0.12 eV, or 15% of r²SCAN+rVV10's value. RPBE, without dispersion, has the same sign as r²SCAN+rVV10."}, "held_by": "1 bond between its O and the face's Ti", "shortest_distances_Å": {"its O to the face's Ti": 2.21}, "states": {"the surface alone": {"bonded_neighbours_Å": {"Ti80": "8 Si at 2.54 to 2.78"}, "loewdin_charges_e": {"Ti80": 0.58, "mean of all atoms": 0.06}, "work_function_eV": 2.92, "d_band_centres_from_the_fermi_level_eV": {"Ti80": 0.64}, "dipole_e_Å": 0.83}, "the free molecule": {"bonded_neighbours_Å": {"O151": "H152 0.96, H153 0.96", "H152": "O151 0.96"}, "loewdin_charges_e": {"O151": -0.73, "H152": 0.43, "mean of all atoms": 0.04}, "homo_lumo_gap_eV": {"r²SCAN+rVV10": 7.22}}, "the bound molecule": {"bonded_neighbours_Å": {"Ti80": "O151 2.21, 8 Si at 2.58 to 2.80", "O151": "H153 0.97, H152 0.97, Ti80 2.21", "H152": "O151 0.97"}, "loewdin_charges_e": {"Ti80": 0.65, "O151": -0.64, "H152": 0.41, "mean of all atoms": 0.06}, "work_function_eV": 2.87, "dipole_e_Å": 0.87}}, "vibrations": {"method": "r²SCAN+rVV10, harmonic, with imaginary wavenumbers written as negative", "moving_atoms": "H2O", "zero_point_energy_less_the_reactants_eV": 0.08, "wavenumbers_per_cm": [3691, 3606, 1570, 535, 505, 291, 214, 175, 100]}, "positions_Å": "Ti80 -0.44 -2.43 12.49; O151 -0.30 -2.83 14.66; H152 0.66 -2.81 14.79; H153 -0.56 -3.76 14.71"}, "reactions": [{"sort": "the group's replacement by the co-reactant", "equation": "C₄H₁₂NSi* + H₂O → C₄H₁₃NSi + OH*", "reacting_bonds": {"where_the_path's_search_began": "at a Ti atom bonded to eight Si and two Ti, for the first molecule that was tried", "bonds_to_form": ["H152–Si97"], "bonds_to_break": ["O151–H152", "Si97–Si86"], "pairs_that_the_search_drew_together": ["O151–Ti78"], "bonds_free_to_break_or_stay": ["Si97–Ti73", "N107–Ti73"]}, "outcome": "One saddle was found on the path.", "values": [{"quantity": "barrier, from the bound molecule to the highest saddle", "eV": {"r²SCAN+rVV10": 0.65, "optB88-vdW": 0.54, "rev-vdW-DF2": 0.55, "RPBE": 0.46}, "agreement": "The slab's 3 methods with dispersion span 0.11 eV, or 17% of r²SCAN+rVV10's value."}, {"quantity": "energy of the highest saddle, from the reactants apart", "eV": {"r²SCAN+rVV10": -0.14, "optB88-vdW": -0.17, "rev-vdW-DF2": -0.12, "RPBE": 0.37}, "agreement": "The slab's 3 methods with dispersion agree on the sign, and span 0.05 eV, or 36% of r²SCAN+rVV10's value. RPBE, without dispersion, has the opposite sign to r²SCAN+rVV10."}, {"quantity": "reaction energy with all the products on the surface, from the reactants apart", "eV": {"r²SCAN+rVV10": -1.24, "optB88-vdW": -1.31, "rev-vdW-DF2": -1.14, "RPBE": -0.71}, "agreement": "The slab's 3 methods with dispersion agree on the sign, and span 0.17 eV, or 14% of r²SCAN+rVV10's value. RPBE, without dispersion, has the same sign as r²SCAN+rVV10."}, {"quantity": "reaction energy with the by-product in the gas, from the reactants apart", "eV": {"r²SCAN+rVV10": 0.0, "optB88-vdW": 0.03, "rev-vdW-DF2": 0.02, "RPBE": -1.23}, "agreement": "The slab's 3 methods with dispersion span 0.03 eV."}, {"quantity": "desorption energy of the by-product, which includes the surface's relaxation afterwards, with no barrier searched for", "eV": {"r²SCAN+rVV10": 1.23, "optB88-vdW": 1.34, "rev-vdW-DF2": 1.16, "RPBE": -0.51}, "agreement": "The slab's 3 methods with dispersion agree on the sign, and span 0.18 eV, or 15% of r²SCAN+rVV10's value. RPBE, without dispersion, has the opposite sign to r²SCAN+rVV10."}], "states": [{"state": "the path's start", "is": "a minimum", "energy_eV": -0.71, "lengths_Å": {"H152–Si97": 2.94, "O151–H152": 0.97, "Si97–Si86": 2.38, "O151–Ti78": 2.18, "Si97–Ti73": 3.04, "N107–Ti73": 2.27}}, {"state": "the saddle", "is": "a saddle", "energy_eV": -0.14, "lengths_Å": {"H152–Si97": 1.78, "O151–H152": 1.25, "Si97–Si86": 2.88, "O151–Ti78": 2.02, "Si97–Ti73": 3.33, "N107–Ti73": 2.3}, "angles_deg": {"O151–H152–Si97": 158, "Si86–Si97–H152": 58, "Ti73–Si97–H152": 92}, "imaginary_wavenumber_per_cm": 1142, "bonded_neighbours_Å": {"Ti73": "N107 2.30, 8 Si at 2.63 to 2.88", "Ti78": "O151 2.02, 8 Si at 2.60 to 2.87", "Si86": "Si64 2.49, Si90 2.60, Si96 2.67, Si97 2.88, Ti80 2.59, Ti54 2.60, Ti73 2.81, Ti78 2.85", "Si97": "H152 1.78, N107 1.85, C102 1.88, C98 1.90, Si86 2.88", "N107": "C108 1.48, C106 1.49, Si97 1.85, Ti73 2.30", "O151": "H153 0.97, H152 1.25, Ti78 2.02", "H152": "O151 1.25, Si97 1.78"}, "loewdin_charges_e": {"Ti73": 0.68, "Ti78": 0.69, "Si86": -0.12, "Si97": 0.85, "N107": -0.44, "O151": -0.68, "H152": 0.17, "mean of all atoms": 0.06}, "work_function_eV": 2.97, "dipole_e_Å": 0.77}, {"state": "the path's end", "is": "a minimum", "energy_eV": -1.24, "lengths_Å": {"H152–Si97": 1.48, "O151–H152": 2.7, "Si97–Si86": 3.75, "O151–Ti78": 1.87, "Si97–Ti73": 3.55, "N107–Ti73": 2.42}, "bonded_neighbours_Å": {"Ti73": "N107 2.42, 8 Si at 2.62 to 2.90", "Ti78": "O151 1.87, 8 Si at 2.62 to 2.86", "Si86": "Si64 2.44, Si90 2.69, Si96 2.73, Si89 2.91, Ti54 2.54, Ti80 2.65, Ti73 2.71, Ti78 2.84", "Si97": "H152 1.48, N107 1.81, C102 1.86, C98 1.87", "N107": "C108 1.48, C106 1.49, Si97 1.81, Ti73 2.42", "O151": "H153 0.96, Ti78 1.87", "H152": "Si97 1.48"}, "loewdin_charges_e": {"Ti73": 0.67, "Ti78": 0.76, "Si86": -0.17, "Si97": 1.13, "N107": -0.45, "O151": -0.73, "H152": -0.13, "mean of all atoms": 0.06}, "work_function_eV": 2.9, "dipole_e_Å": 0.82}, {"state": "the surface after the step", "is": "a minimum", "lengths_Å": {"O151–Ti78": 1.86}, "bonded_neighbours_Å": {"Ti73": "8 Si at 2.51 to 2.84", "Ti78": "O151 1.86, 8 Si at 2.62 to 2.85", "Si86": "Si64 2.50, Si89 2.68, Si90 2.72, Si96 2.78, Ti54 2.54, Ti73 2.70, Ti80 2.71, Ti78 2.78", "O151": "H153 0.96, Ti78 1.86"}, "loewdin_charges_e": {"Ti73": 0.6, "Ti78": 0.76, "Si86": -0.18, "O151": -0.72, "mean of all atoms": 0.06}, "work_function_eV": 3.26, "dipole_e_Å": 0.52}, {"state": "the leaving gas", "is": "a molecule of SiC₄H₁₃N", "lengths_Å": {"H152–Si97": 1.5}, "bonded_neighbours_Å": {"Si97": "H152 1.50, N107 1.73, C102 1.87, C98 1.87", "N107": "C108 1.45, C106 1.45, Si97 1.73", "H152": "Si97 1.50"}, "loewdin_charges_e": {"Si97": 1.18, "N107": -0.48, "H152": -0.17, "mean of all atoms": 0.04}, "homo_lumo_gap_eV": {"r²SCAN+rVV10": 4.98}}], "vibrations_at_its_top": {"method": "r²SCAN+rVV10, harmonic, with imaginary wavenumbers written as negative", "moving_atoms": "C4H14NOSi", "zero_point_energy_less_the_reactants_eV": -0.08, "wavenumbers_per_cm": [3756, 3114, 3096, 3091, 3077, 3068, 3059, 3058, 3055, 2997, 2982, 2980, 2961, 1497, 1486, 1479, 1468, 1459, 1451, 1444, 1444, 1431, 1422, 1280, 1254, 1243, 1236, 1177, 1118, 1113, 1045, 1028, 901, 831, 785, 751, 730, 669, 641, 638, 571, 473, 466, 439, 389, 362, 335, 312, 297, 268, 261, 250, 218, 198, 179, 158, 147, 124, 99, 81, 64, 52, -1137]}, "positions_Å": {"the saddle": "Ti73 0.44 2.31 12.54; Ti78 -4.06 0.76 12.49; Si86 -1.29 0.09 12.44; Si97 -0.82 0.76 15.21; C98 -1.57 1.23 16.89; H99 -0.82 1.35 17.67; H100 -2.18 2.14 16.86; H101 -2.23 0.41 17.19; C102 0.04 -0.86 15.64; H103 0.73 -1.25 14.88; H104 -0.75 -1.61 15.80; H105 0.60 -0.78 16.58; C106 -0.02 3.37 15.43; N107 0.42 2.08 14.83; C108 1.74 1.76 15.42; H109 0.67 4.16 15.12; H110 -1.02 3.63 15.07; H111 -0.02 3.31 16.52; H112 2.47 2.51 15.10; H113 2.09 0.79 15.07; H114 1.69 1.76 16.52; O151 -3.70 0.76 14.48; H152 -2.45 0.74 14.50; H153 -3.94 1.58 14.93", "the surface after the step": "Ti73 0.48 2.29 12.38; Ti78 -4.04 0.76 12.65; Si86 -1.31 0.27 12.39; O151 -4.19 0.64 14.50; H153 -3.57 1.04 15.11"}}], "other_sorts_that_were_searched": [{"sort": "the group's removal with the co-reactant", "equation": "C₄H₁₂NSi* + H₂O → C₄H₁₃NOSi + H*", "outcome": "The potential ranked it behind those above, so DFT didn't follow it."}], "rates": {"about": "Rates are by transition-state theory, from each named method's energies on r²SCAN+rVV10's structures, with a value for each temperature. The spread is the range of the methods' logarithms. rev-vdW-DF2 and optB88-vdW are close kin, so their agreement shows little. Gases are ideal, with their translation, rigid rotation, symmetry number and spin. Calculated vibrations are r²SCAN+rVV10's harmonic ones, of the whole molecule and of the surface's light atoms that it engages. A small imaginary one counts as real, and any under 50 cm⁻¹ is raised to that. Every site is taken to cover 0.2 nm², to match the calculated one, to ignore its neighbours and to trap each molecule that strikes it while it's empty. Desorption follows from that by detailed balance. “At once” marks a constant over kT/h, about 10¹³ s⁻¹, where this theory fails and no spread is given. A reaction's rate is how fast an unreacted site is converted for good, if that were its only reaction. A layer's group that leaves as a molecule counts as lost only once it's in the gas. The rate includes the wait for a molecule, so it can't exceed the collisions, and methods that all reach that limit may still differ on the barrier. Tunnelling, other conformers and a weakly bound molecule's free gliding are left out, so the spread isn't the whole error. These are single steps on an ideal face, and not rates of growth.", "celsius": [150, 250, 350, 450], "gas_pressure_Pa": 10, "log10_collisions_with_a_site_per_second": [4.8, 4.7, 4.7, 4.7], "the_whole_molecule": {"vibrations": "calculated", "entropy_of_adsorption_J_per_mol_K_at_250_C_and_1_bar": -139, "desorption": {"log10_prefactor_per_second_at_250_C": 15.8, "arrhenius_activation_energy_eV_at_250_C": {"r²SCAN+rVV10": 0.69, "rev-vdW-DF2": 0.57, "optB88-vdW": 0.6}, "log10_rate_constant_per_second": {"r²SCAN+rVV10": [7.5, 9.1, 10.2, 10.9], "rev-vdW-DF2": [8.9, 10.2, 11.1, 11.7], "optB88-vdW": [8.5, 9.9, 10.9, 11.5], "spread": [1.4, 1.1, 0.9, 0.8]}}, "log10_share_of_sites_taken_if_it_did_not_react": {"r²SCAN+rVV10": [-2.8, -4.4, -5.5, -6.3], "rev-vdW-DF2": [-4.1, -5.5, -6.4, -7.1], "optB88-vdW": [-3.8, -5.2, -6.2, -6.8], "spread": [1.3, 1.1, 0.9, 0.8]}}, "reactions": [{"equation": "C₄H₁₂NSi* + H₂O → C₄H₁₃NSi + OH*", "vibrations": "calculated", "over_its_transition_state_from_the_bound_molecule": {"log10_prefactor_per_second_at_250_C": 12.5, "arrhenius_activation_energy_eV_at_250_C": {"r²SCAN+rVV10": 0.49, "rev-vdW-DF2": 0.4, "optB88-vdW": 0.38}, "log10_rate_constant_per_second": {"r²SCAN+rVV10": [6.6, 7.8, 8.5, 9.1], "rev-vdW-DF2": [7.8, 8.7, 9.3, 9.8], "optB88-vdW": [8.0, 8.8, 9.4, 9.9], "spread": [1.4, 1.0, 0.9, 0.8]}}, "log10_reverse_rate_constant_per_second": {"r²SCAN+rVV10": [0.2, 2.5, 4.1, 5.3], "rev-vdW-DF2": [1.1, 3.2, 4.7, 5.8], "optB88-vdW": [-0.4, 2.1, 3.7, 4.9], "spread": [1.5, 1.1, 1.0, 0.9]}, "desorption_of_its_by_product": {"log10_prefactor_per_second_at_250_C": 19.2, "arrhenius_activation_energy_eV_at_250_C": {"r²SCAN+rVV10": 1.12, "rev-vdW-DF2": 1.05, "optB88-vdW": 1.22}, "log10_rate_constant_per_second": {"r²SCAN+rVV10": [5.9, 8.5, 10.2, 11.4], "rev-vdW-DF2": [6.8, 9.2, 10.8, 11.9], "optB88-vdW": [4.6, 7.4, 9.3, 10.7], "spread": [2.2, 1.8, 1.5, 1.2]}}, "log10_chance_that_a_colliding_molecule_reacts_before_it_leaves": {"r²SCAN+rVV10": [-0.9, -1.4, -1.7, -1.8], "rev-vdW-DF2": [-1.1, -1.6, -1.8, -2.0], "optB88-vdW": [-0.7, -1.1, -1.4, -1.6], "spread": [0.4, 0.5, 0.4, 0.4]}, "log10_rate_per_site_per_second": {"r²SCAN+rVV10": [3.8, 3.4, 3.0, 2.8], "rev-vdW-DF2": [3.6, 3.2, 2.9, 2.7], "optB88-vdW": [4.0, 3.6, 3.3, 3.0], "spread": [0.4, 0.4, 0.4, 0.3]}}]}, "notes_on_the_results": {"doubts": ["This four-layer slab takes a slight (2×1) distortion, which is calculated and not a measured one."]}, "run_times": ["r²SCAN+rVV10 relaxation, with the learned potential PET-MAD choosing the steps, 7 runs (134 to 153 atoms): 146 to 615 s each on 16 vCPUs (AMD EPYC, Intel Xeon).", "r²SCAN+rVV10 single point, with a search for lower electronic states, 10 runs (134 to 153 atoms): 929 to 2,641 s each on 16 vCPUs (AMD EPYC, Intel Xeon).", "r²SCAN+rVV10 relaxation of a molecule in the DFT code, with the learned potential PET-MAD choosing the steps, 2 runs (3 to 19 atoms): 14 to 140 s each on 8 vCPUs (AMD EPYC, Intel Xeon).", "r²SCAN+rVV10 single point of a molecule in the DFT code, with a search for lower electronic states, 2 runs (3 to 19 atoms): 15 to 133 s each on 8 vCPUs (AMD EPYC, Intel Xeon).", "search for the step's paths with the learned potential PET-MAD and D3(BJ), 2 runs (153 atoms): 4,492 to 14,924 s each on 32 vCPUs (AMD EPYC).", "r²SCAN+rVV10 search for saddles and their ends in the DFT code, with the learned potential PET-MAD choosing the steps (153 atoms): 3,969 s on 16 vCPUs (Intel Xeon).", "anneals by molecular dynamics, and relaxations with a learned potential, and not DFT (134 atoms): 45 s on one shared H100.", "rev-vdW-DF2 single point of a molecule in the DFT code, with a search for lower electronic states, 2 runs (3 to 19 atoms): 9 to 22 s each on 8 vCPUs (AMD EPYC).", "optB88-vdW single point of a molecule in the DFT code, with a search for lower electronic states, 2 runs (3 to 19 atoms): 16 to 23 s each on 8 vCPUs (AMD EPYC).", "RPBE single point of a molecule in the DFT code, with a search for lower electronic states, 2 runs (3 to 19 atoms): 6 to 13 s each on 8 vCPUs (AMD EPYC).", "rev-vdW-DF2 single point, with a search for lower electronic states (150 atoms): 816 s on 16 vCPUs (Intel Xeon).", "optB88-vdW single point, with a search for lower electronic states (150 atoms): 1,177 s on 16 vCPUs (Intel Xeon).", "RPBE single point, with a search for lower electronic states (150 atoms): 896 s on 16 vCPUs (Intel Xeon).", "rev-vdW-DF2 single points on 4 structures in the DFT code, with a search for lower electronic states (153 atoms): 2,710 s on 16 vCPUs (Intel Xeon).", "optB88-vdW single points on 4 structures in the DFT code, with a search for lower electronic states (153 atoms): 2,462 s on 16 vCPUs (Intel Xeon).", "RPBE single points on 4 structures in the DFT code, with a search for lower electronic states (153 atoms): 2,555 s on 16 vCPUs (Intel Xeon).", "r²SCAN+rVV10 force constants by finite differences in the DFT code, 10 runs (134 to 153 atoms): 1,090 to 7,331 s each on 16 vCPUs (AMD EPYC, Intel Xeon).", "r²SCAN+rVV10 force constants by finite differences in the DFT code, 2 runs (3 to 19 atoms): 57 to 986 s each on 8 vCPUs (AMD EPYC, Intel Xeon)."]}